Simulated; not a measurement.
{"formula": "NbVAl2", "space_group": "I4/mmm", "property": "orbital make-up of the electronic states", "method": {"name": "r²SCAN, with Löwdin's projections of the states", "program": "our DFT code", "known_error": "In our tests on 61 crystals, our DFT code and VASP agreed within 0.05 eV on a centre and 1 point on a share nine times in ten, but another choice of orbitals often changes a share by 10 to 60% of itself, and typically moves a centre by 0.1 eV, or by 0.3 for an early metal's d and 0.7 for a metal's p."}, "notes": ["Our DFT code projects the states on free atoms' orbitals, made orthogonal by Löwdin's method, and our own script averages over energy, so counts and shares are approximate.", "A shell's centre is the mean energy of the middle 80% of its filled states, over all its element's atoms, and its marks are the means around their 10% and 90% points. Its count includes its share of the bonds, so a formally empty shell has one too.", "Energies are from the Fermi level, and states are counted down to −17 eV. A shell may have gaps between its marks, so its centre is a mean and needn't be a level. Weight in a distant band can pull a mark far out, and the centre too.", "Densities of states are of both spins, and are converged to about 5%, except beside narrow peaks and in dips. Those at the Fermi level are averaged over about 0.1 eV, so beside a steep edge they take in its tail.", "The rest of the states lies in shells that aren't named, such as most elements' outer s, or in no orbital, as between the atoms. Most metals' empty p shells aren't projected on, so their neighbours' counts and shares take in part of that weight."], "caution": "The crystal's structure or ground state is in some doubt; see the notes after the results.", "structure": {"cell": {"a": 3.87, "c": 8.285}, "sites": [["Nb", "2a", 0, 0, 0], ["V", "2b", 0, 0, 0.5], ["Al", "4d", 0, 0.5, 0.25]], "relaxed_in": "r²SCAN", "starting_structure": "a calculated one from the Alexandria database"}, "values": {"filled_shells": {"Nb 4d": {"electrons_per_atom": 4.5, "centre_eV": -2.27, "lower_mark_eV": -5.0, "upper_mark_eV": -0.6}, "V 3d": {"electrons_per_atom": 3.9, "centre_eV": -1.72, "lower_mark_eV": -3.8, "upper_mark_eV": -0.4}, "Al 3p": {"electrons_per_atom": 2.3, "centre_eV": -3.51, "lower_mark_eV": -7.1, "upper_mark_eV": -1.2}}, "states_at_the_fermi_level_per_eV_per_atom": 0.45, "mean_states_per_eV_per_atom_in_ranges_from_the_fermi_level": {"−1.5 to 0 eV": 0.66, "−0.3 to 0 eV": 0.45, "0 to 0.3 eV": 0.56, "0 to 1.5 eV": 0.81}, "shares_at_the_fermi_level_percent": {"V 3d": 44, "Nb 4d": 33, "Al 3p": 14, "the rest": 9}, "states_at_the_fermi_level_per_eV_per_atom_of_its_element": {"Nb 4d": 0.6, "V 3d": 0.8, "Al 3p": 0.12}}, "ground_state": {"method": "r²SCAN", "program": "our DFT code", "energy_above_hull_meV_per_atom": 99, "magnetic_order": "antiferromagnetic"}, "notes_on_the_results": {"notes": ["Within 1.5 eV of the Fermi level the density of states, per eV and atom and averaged over about 0.1 eV, is highest (1.18) at +1.10 eV. Within 1.5 eV of the Fermi level it is lowest (0.43) at −0.10 eV.", "The remaining notes are on the crystal's structure and ground state.", "Only some starts reach its moments, and DFT often gives such a metal moments that the real one lacks, so this one's may not be real."]}, "run_times": {"this_property": ["Our DFT code, r²SCAN single point with density of states (8 atoms, 448 k-points, 2,700-point k-mesh for the density of states, spin-polarised): 26 s on 16 vCPUs (Intel Xeon)."]}}